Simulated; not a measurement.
{"formula": "ZnRuTaO6", "space_group": "P4_2nm", "property": "magnetocrystalline anisotropy and orbital moments", "method": {"name": "r²SCAN with spin–orbit coupling, in the projected form, by second variation, without the spins' canting", "program": "dft", "known_error": "On insulators with first-row d³ or high-spin d⁵ ions in our tests, it missed the measured anisotropy by up to 0.35 meV per magnetic atom. On eight of those in the DFT code, second variation missed by up to 0.13 meV, which was half of that crystal's measured value, and gave the wrong sign for one with a tiny anisotropy. r²SCAN has no unique form for spins that can tilt. On 60 random magnets with small cells, in the DFT code but with older PAW data and coarser k-meshes, the spin–orbit part in its multicollinear form, which we trust less, differed from the projected form's by a median of 21%, and had the other sign for 6."}, "notes": ["With so heavy an element, second variation can be a third off a self-consistent result.", "With 4d and 5d ions we have set three insulators against measurements, whose sizes are uncertain by a factor of two or three. For SrRu₂O₆ and NaOsO₃ r²SCAN gave the measured easy axis, but a smaller size, by up to about five times, or fifteen with canting left out. For (NH₄)₂ReF₆, with rubidium standing in for its ammonium, it gave about twice the size that a powder's susceptibility suggests, and the other sign.", "The anisotropy is for 0 K, and includes the dipolar energy. We haven't tested the orbital moments against measurements.", "An element's sites are numbered as they come in the structure.", "The remaining notes are on the crystal's structure and ground state.", "The magnetic orders were compared without spin–orbit coupling, which is strong on Ru, and can change which is lowest.", "r²SCAN can choose the wrong magnetic order, or give one to a crystal that really has none."], "caution": "The crystal's structure or ground state is in some doubt; see the notes after the results.", "structure": {"cell": {"a": 4.683, "c": 9.098}, "sites": [["Zn", "2a", 0, 0, 0], ["Ru", "2a", 0, 0, 0.3326], ["Ta", "2a", 0, 0, 0.6694], ["O", "4c", 0.189, 0.189, 0.4976], ["O", "4c", 0.2, 0.2, 0.1774], ["O", "4c", 0.2069, 0.2069, 0.8237]], "relaxed_in": "r²SCAN", "starting_structure": "a calculated one from the Alexandria database"}, "values": {"anisotropy_constant_MJ_per_m3": -1.02, "anisotropy_energy_meV_per_magnetic_atom": -0.64, "easy_plane_at_right_angles_to": "c", "direction_is_clear_of_the_known_error": true, "orbital_moments_μB": {"spins along c": {"Ru": -0.014, "O1": 0.001, "O2": 0.0, "O3": 0.006}, "spins along a": {"Ru": -0.021, "O1": 0.004, "O2": 0.004, "O3": 0.001}}}, "ground_state": {"method": "r²SCAN", "program": "dft", "energy_above_hull_meV_per_atom": 33, "magnetic_order": "antiferromagnetic"}, "notes_on_the_results": {"notes": ["In the calculated order, spins are opposed in all of the Ru–Ru pairs at 4.68 Å and in half at 5.63 Å. The real crystal's pattern can be another.", "Spin–orbit coupling is added to the collinear state by second variation. In r²SCAN the spin moments within atomic spheres are Ru ±1.53, O1 ±0.12, O2 ±0.09, O3 ±0.08 μB. Without spin–orbit coupling, and on a rough k-mesh, the gap is about 0.9 eV.", "The spins lie in the plane at right angles to c. Along c they cost 0.64 meV per magnetic atom more, so K = −1.02 MJ/m³.", "In meV per magnetic atom, the energy along a less that along c is made of −0.65 from spin–orbit coupling in second variation and +0.01 from the dipolar fields between the atoms (without a sample's shape). Half the change in each element's spin–orbit energy is Zn +0.03, Ru −0.59, Ta −0.04, O −0.04. That splits what two elements cause together equally between them, and would add up to the first part if second order were exact.", "Orbital moments are means over a site's atoms, projected on orthogonalised (Löwdin) atomic orbitals, in second variation, and positive where parallel to the atom's spin.", "The dipolar part is summed over the spin density of the run without spin–orbit coupling. It leaves out each atom's field on itself, taking an atom to be all the points that lie nearest to it.", "In its projected form, r²SCAN sees the spin density only along the direction that is being tested, so a tilt of the spins away from that direction has no exchange field. Symmetry lets the spins cant when they lie along some of these directions. The projected form leaves out the energy of that canting, which can exceed the whole anisotropy, and reverse its sign. Second variation in the multicollinear form, which includes canting but can also give an ion a false anisotropy, above all one of spin ½, would make the whole energy along a less that along c −0.78 meV per magnetic atom, in place of −0.64.", "The finest k-mesh has 256 points, with a smearing of 0.05 eV. The directions are compared by their free energies at that smearing. The PAW data and the cutoff, of 594 eV, are the defaults of the DFT code.", "The remaining notes are on the crystal's structure and ground state.", "Without a U, the gap in r²SCAN of a compound with moments on an open d shell can be several times too narrow."]}, "run_times": {"this_property": ["r²SCAN single point (36 atoms, 32 k-points, spin-polarised): 38 s on 8 vCPUs (Intel Xeon).", "NumPy and SciPy, dipolar sum over the spin density: 35 s on 8 vCPUs (Intel Xeon).", "r²SCAN single point with force-theorem magnetic anisotropy, continued from the converged state, 3 runs (36 atoms, 32 k-points, spin-polarised): from 98 s to 5.7 min (256-point k-mesh for the non-self-consistent bands) on 8 vCPUs (Intel Xeon), summing to 12 min.", "Together these used 1.8 vCPU-hours."]}}